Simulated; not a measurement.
{"formula": "CH3NH3AsO2·H2O", "space_group": "P2_1", "property": "electric field gradients and quadrupole couplings", "method": {"name": "r²SCAN+rVV10", "program": "dft", "known_error": "In our tests on 74 crystals, 83 quadrupole couplings of various elements lay typically 10% from the measured ones, and within 25% four times in five, though small ones can be far off."}, "notes": ["The gradients are for atoms at rest. Vzz is the tensor's principal value of largest size. A coupling is the size of eQVzz/h, for the isotope's tabulated quadrupole moment Q (Stone, IAEA, INDC(NDS)-0833, 2021). A site's number counts its element's sites in the structure's order.", "Our tests had no ²H, and no ¹⁴N in a molecule. Where water or a CH₃, NH₃ or NH₄ group turns, a measured coupling is an average, and can be far smaller.", "The remaining notes are on the crystal's structure and ground state.", "The gap in r²SCAN+rVV10 is typically 20 to 30% too narrow, by our tests."], "caution": "Some of these results are doubtful; see the notes after them.", "values": {"sites": {"C": {"Vzz_1e21_V_per_m2": 3.77, "asymmetry": 0.03}, "H1": {"Vzz_1e21_V_per_m2": 2.88, "asymmetry": 0.03, "isotope": "2H", "quadrupole_coupling_size_MHz": 0.199, "highest_NQR_line_MHz": 0.151}, "H2": {"Vzz_1e21_V_per_m2": 2.71, "asymmetry": 0.08, "isotope": "2H", "quadrupole_coupling_size_MHz": 0.187, "highest_NQR_line_MHz": 0.144}, "H3": {"Vzz_1e21_V_per_m2": 2.69, "asymmetry": 0.08, "isotope": "2H", "quadrupole_coupling_size_MHz": 0.186, "highest_NQR_line_MHz": 0.143}, "H4": {"Vzz_1e21_V_per_m2": 2.04, "asymmetry": 0.05, "isotope": "2H", "quadrupole_coupling_size_MHz": 0.141, "highest_NQR_line_MHz": 0.108}, "H5": {"Vzz_1e21_V_per_m2": 2.1, "asymmetry": 0.05, "isotope": "2H", "quadrupole_coupling_size_MHz": 0.145, "highest_NQR_line_MHz": 0.111}, "H6": {"Vzz_1e21_V_per_m2": 2.68, "asymmetry": 0.07, "isotope": "2H", "quadrupole_coupling_size_MHz": 0.185, "highest_NQR_line_MHz": 0.142}, "H7": {"Vzz_1e21_V_per_m2": 3.18, "asymmetry": 0.12, "isotope": "2H", "quadrupole_coupling_size_MHz": 0.22, "highest_NQR_line_MHz": 0.171}, "H8": {"Vzz_1e21_V_per_m2": 3.1, "asymmetry": 0.15, "isotope": "2H", "quadrupole_coupling_size_MHz": 0.214, "highest_NQR_line_MHz": 0.169}, "As": {"Vzz_1e21_V_per_m2": -31.1, "asymmetry": 0.42, "Vzz_axis": "at 41° to its shortest bond (to O)", "isotope": "75As", "quadrupole_coupling_size_MHz": 234, "highest_NQR_line_MHz": 120}, "O1": {"Vzz_1e21_V_per_m2": 8.97, "asymmetry": 0.28, "isotope": "17O", "quadrupole_coupling_size_MHz": 5.55, "highest_NQR_line_MHz": 1.64}, "O2": {"Vzz_1e21_V_per_m2": 10.8, "asymmetry": 0.82, "isotope": "17O", "quadrupole_coupling_size_MHz": 6.71, "highest_NQR_line_MHz": 1.83}, "O3": {"Vzz_1e21_V_per_m2": -12.4, "asymmetry": 0.82, "isotope": "17O", "quadrupole_coupling_size_MHz": 7.68, "highest_NQR_line_MHz": 2.09}, "N": {"Vzz_1e21_V_per_m2": 2.95, "asymmetry": 0.52, "isotope": "14N", "quadrupole_coupling_size_MHz": 1.46, "highest_NQR_line_MHz": 1.29}}}, "structure": {"cell": {"a": 5.411, "b": 4.652, "c": 10.226, "beta": 94.47}, "sites": [["C", "2a", 0.0411, 0, 0.1603], ["H", "2a", 0.1102, 1.0002, 0.3623], ["H", "2a", 0.1212, 0.4986, 0.9097], ["H", "2a", 0.149, 0.1939, 0.1462], ["H", "2a", 0.1491, 0.6806, 0.6899], ["H", "2a", 0.1453, 0.3096, 0.6904], ["H", "2a", 0.1549, 0.8116, 0.145], ["H", "2a", 0.4206, 0.0025, 0.85], ["H", "2a", 0.4989, 0.8283, 0.9804], ["As", "2a", 0.4371, 0.4883, 0.395], ["O", "2a", 0.3004, 0.9944, 0.6877], ["O", "2a", 0.4349, 0.1094, 0.4431], ["O", "2a", 0.4859, 0.5156, 0.0635], ["N", "2a", 0.0415, 0.4964, 0.7048]], "relaxed_in": "r²SCAN+rVV10", "starting_structure": "a measured one from the Crystallography Open Database"}, "ground_state": {"method": "r²SCAN+rVV10", "program": "dft", "energy_above_hull_meV_per_atom": 66, "magnetic_order": "none"}, "notes_on_the_results": {"notes": ["By Löwdin's projections, As's p orbital along the axis of Vzz holds 1.01 electrons, and the two across it 0.60 each on average. These counts move charge from anions to cations, so they compare only between sites with like neighbours, and to about 0.03 electron. In our tests such counts followed large changes of a gradient, but not always those of about 10%.", "Where the asymmetry is near 1, Vzz's sign and axis say little."]}, "run_times": {"this_property": ["r²SCAN+rVV10 single point with electric field gradients (28 atoms, 168 k-points): 12 s on 16 vCPUs (AMD EPYC).", "r²SCAN+rVV10 single point (28 atoms, 168 k-points): 18 s on 16 vCPUs (AMD EPYC).", "Together these used 8.0 vCPU-minutes."]}}